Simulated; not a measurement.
{"formula": "SrBiO3", "space_group": "C2/c", "property": "spin–orbit splittings at the band edges", "method": {"name": "r²SCAN with spin–orbit coupling", "program": "dft", "known_error": "In our tests on 11 semiconductors with no atom heavier than tellurium, r²SCAN's split-off energies were typically 5% under the measured ones (in Carrier and Wei, arXiv:cond-mat/0403409), while its gaps are usually too narrow, and its spin splittings have had only one test against measurement (Sakano et al., arXiv:1205.3005)."}, "notes": ["The bands, and so the gap, were made self-consistent with spin–orbit coupling, with no atom moved.", "The crystal has an inversion, which with time reversal keeps every level twofold, so no band's spins are split.", "Coordinates of k are in the reciprocal axes of the conventional cell."], "values": {"r²SCAN_gap_without_the_coupling_eV": 0.91, "r²SCAN_gap_with_the_coupling_eV": 0.84, "valence_top_at": "near k = (0.01, 0.51, 0)", "conduction_bottom_at": "zone-boundary point k = (1, 0, 0)", "valence_spin_splitting_meV": 0, "valence_spin_splitting_coefficient_α_eV_Å": 0, "conduction_spin_splitting_meV": 0, "conduction_spin_splitting_coefficient_α_eV_Å": 0}, "structure": {"cell": {"a": 10.582, "b": 6.047, "c": 10.328, "beta": 109.21}, "sites": [["Sr", "8f", 0.1371, 0.2038, 0.6311], ["Bi", "4c", 0.25, 0.25, 0], ["Bi", "4e", 0, 0.276, 0.25], ["O", "8f", 0.0786, 0.2313, 0.0647], ["O", "8f", 0.1523, 0.4587, 0.8309], ["O", "8f", 0.1759, 0.027, 0.3736]], "relaxed_in": "r²SCAN", "starting_structure": "a calculated one from the Alexandria database"}, "ground_state": {"method": "r²SCAN", "program": "dft", "energy_above_hull_meV_per_atom": 14, "magnetic_order": "none"}, "notes_on_the_results": {"notes": ["Without the coupling, neither edge is a threefold level that lies clear of the other bands, so no split-off energy is given.", "The remaining notes are on the crystal's structure and ground state.", "The crystal lies 14 meV per atom above another structure of this formula, a measured one (COD 1008815) in space group P2_1/c.", "At its size, the gap in r²SCAN is typically 20 to 40% too narrow, by our tests, and can be under half the real one."]}, "run_times": {"this_property": ["r²SCAN+SOC single point with band energies (20 atoms, 64 k-points, with a search for the band edges over many further k-points): 19 s on 16 vCPUs (AMD EPYC)."]}}